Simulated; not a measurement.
{"formula": "Sc2ZrZnN", "space_group": "P4/mmm", "property": "plasma frequency and Fermi velocity", "method": {"name": "r²SCAN", "program": "The DFT code and BoltzTraP2 26.3.1", "known_error": "In our tests on 28 metals, its plasma frequencies missed the measured ones by 13% in the median and were mostly too high, most of all in the magnets Fe and FeSn, at 1.7 and 2.6 times the measured."}, "notes": ["BoltzTraP2 interpolated the bands from 231 irreducible k-points. The sums over the Fermi surface are at 300 K, without spin–orbit coupling. The plasma frequency is Drude's, unscreened. All electrons are taken to have one mean free path λ, which isn't calculated. Correlations that make electrons heavier are left out."], "structure": {"cell": {"a": 4.364, "c": 4.453}, "sites": [["Sc", "2e", 0, 0.5, 0.5], ["Zr", "1a", 0, 0, 0], ["Zn", "1c", 0.5, 0.5, 0], ["N", "1b", 0, 0, 0.5]], "relaxed_in": "r²SCAN", "starting_structure": "a calculated one from the Alexandria database"}, "values": {"plasma_frequency_eV": 3.18, "rms_fermi_velocity_1e5_m_per_s": 4.16, "resistivity_times_mean_free_path_1e-16_ohm_m2": 20.7, "lowest_plasma_frequency_eV": 2.73, "highest_plasma_frequency_eV": 3.92, "resistivity_times_mean_free_path_along_best_axis_1e-16_ohm_m2": 14.6, "resistivity_times_mean_free_path_along_worst_axis_1e-16_ohm_m2": 26.1}, "ground_state": {"method": "r²SCAN", "program": "dft", "energy_above_hull_meV_per_atom": 28, "magnetic_order": "none"}, "notes_on_the_results": {"notes": ["The plasma frequency is 2.73 eV in the ab plane and 3.92 along c, with a root mean square of 3.18. On their own k-mesh, these sums have 0.38 states per eV and atom at the Fermi level.", "The resistivity times λ is 26.1 × 10⁻¹⁶ Ω m² in the ab plane and 14.6 along c, with a harmonic mean of 20.7."]}, "run_times": {"this_property": ["r²SCAN single point with band energies, 3 runs (5 atoms, 500 k-points): from 8 s (bands at 100 k-points) to 15 s (bands at 320 k-points) on 4 vCPUs (AMD EPYC), summing to 33 s.", "BoltzTraP2, band interpolation and Boltzmann transport, 2 runs (5 atoms, 4 bands): 3 s (100 irreducible k-points) and 3 s (231 irreducible k-points) on 4 vCPUs (AMD EPYC).", "Together these used 2.6 vCPU-minutes."]}}